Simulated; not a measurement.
{"material": "amorphous Ga₁₂Se₇₄Te₁₄", "nominal_atomic_percent": {"Ga": 12.0, "Se": 74.0, "Te": 14.0}, "how_its_cells_were_made": "A learned potential (a NEP) cooled 6 melts of about 100 atoms (starting temperature 1200 K) at 0.7 K/ps, under 0.3 GPa, and another, PET-MAD, annealed them. VASP, in r²SCAN+rVV10 without spin, then relaxed each glass's atoms and volume at 0 K. The melts were cooled under a load, which was chosen to bring six trial glasses near their measured densities. So fast a quench leaves more disorder than a real glass has, and the composition may really crystallise or unmix.", "cells": 6, "density": {"method": "The volume that VASP's r²SCAN+rVV10 gave after the learned potential's quench.", "known_error": "It was about 4% under the measured density in 32 chalcogenide glasses and films.", "g_per_cm3": 4.66}, "thermal_conductivity": {"method": "Calculated by the harmonic theory of Allen and Feldman, in r²SCAN+rVV10 without spin, by our plane-wave PAW DFT code. That relaxed each cell's atoms again at its volume, to 0.003 eV/Å, and found its force constants by perturbation theory, at 420 eV and Γ. They were interpolated to 4×4×4 wavevectors, with the long-ranged forces of the Born charges. Those forces are left out in cells 1, 2, 5 and 6, where the filled and empty levels at that k-point, which may be a defect's, lie within 0.5 eV, and the levels there are smeared by 0.05 eV. A mode's diffusivity sums its couplings to the others by the heat flux, and we gave that sum's delta function a Gaussian's standard deviation of 0.34 to 0.35 meV, which is four spacings of the lower half of the modes. The modes have Bose–Einstein statistics, and the structure is frozen at every temperature. Anharmonicity, the long free paths of sound waves, any electrons' heat and a film's interfaces are left out.", "known_error": "It usually reads low, and it failed its check on changes. For about 35 chalcogenide glasses and films at room temperature, it gave a median of about 0.75 of the measured value, and 0.6 to 1.15 for eight in ten. Most bulk selenides read about 0.7, as did Ge₂Sb₂Te₅, the best-measured film, while one laboratory's films and two Te-rich glasses mostly read high. It followed the changes among bulk Ge–Ga–Se glasses, but among like tellurides it did worse than assuming none. Other temperatures are unchecked, and many such glasses soften or crystallise below 600 K.", "numerical_tests": "In tests on about ten chalcogenide cells, another k-point moved the value at 300 K by up to 4%, and the recommended 500 eV by about 1% at most. Leaving out the Born charges' forces lowered it by 2 to 6%. VASP's force constants, with our own sum, gave 7% more in one cell. Twice the atoms moved GeSe₂'s by −1 ± 3%.", "at_300_k_w_per_m_k": 0.146, "its_standard_error_over_the_cells": 0.003, "by_cell_at_300_k_w_per_m_k": {"1": 0.153, "2": 0.158, "3": 0.136, "4": 0.148, "5": 0.14, "6": 0.139}, "thermal_diffusivity_at_300_k_mm2_per_s": 0.111, "by_temperature_w_per_m_k": {"100 K": 0.135, "150 K": 0.141, "200 K": 0.144, "250 K": 0.145, "300 K": 0.146, "400 K": 0.146, "500 K": 0.147, "600 K": 0.147}}, "minimum_thermal_conductivity": {"method": "Cahill and Pohl's formula, for comparison, with the speeds of sound from Voigt's averages of VASP's r²SCAN+rVV10 elastic constants. For those a learned potential proposed how the ions follow a strain.", "known_error": "It reads high. For about 35 chalcogenides, the value at 300 K was a median 1.3 times the measured one, and 1.1 to 2.1 for eight in ten. Such cells' Young's moduli average about 14% under the measured ones, so the speeds are probably a little low.", "longitudinal_and_transverse_speeds_km_per_s": [2.22, 1.18], "at_300_k_w_per_m_k": 0.26, "at_high_temperature_w_per_m_k": 0.26}, "thermodynamics": {"method": "Our harmonic sums over the same r²SCAN+rVV10 modes of our DFT code, at constant volume.", "known_error": "They weren't checked against measurements. They leave out anharmonicity, expansion, the glass transition and the configurational entropy.", "heat_capacity_j_per_g_k": {"100 K": 0.216, "150 K": 0.251, "200 K": 0.268, "250 K": 0.277, "300 K": 0.282, "400 K": 0.287, "500 K": 0.29, "600 K": 0.291}, "vibrational_entropy_at_300_k_j_per_k_and_mole_of_atoms": 43.9, "zero_point_energy_mev_per_atom": 24.1}, "vibrations": {"method": "Our sums over the same harmonic r²SCAN+rVV10 modes and Allen–Feldman diffusivities of our DFT code, with the cells pooled. A participation ratio is 1 where all atoms share a mode's energy equally.", "known_error": "They weren't checked against measurements. In four cells of various glasses, VASP's wavenumbers agreed within about 5 cm⁻¹ (root mean square). So small a cell describes the lowest band poorly, and overstates a localised mode's participation ratio.", "columns": ["per cent of the modes", "their mean diffusivity in mm²/s", "per cent of the conductivity at 300 K", "their mean participation ratio at Γ", "per cent of the infrared intensity at Γ, by the Born charges of cells 3 and 4"], "by_wavenumber_per_cm": {"0 to 20": [3.3, 0.411, 12.9, 0.33, 0.4], "20 to 40": [10.1, 0.268, 25.5, 0.44, 1.8], "40 to 60": [12.5, 0.194, 22.7, 0.46, 3.2], "60 to 80": [11.6, 0.148, 16.0, 0.46, 4.4], "80 to 100": [10.7, 0.108, 10.7, 0.42, 5.3], "100 to 120": [8.7, 0.07, 5.7, 0.34, 5.0], "120 to 140": [4.4, 0.033, 1.3, 0.2, 2.7], "140 to 160": [1.8, 0.007, 0.1, 0.06, 3.0], "160 to 180": [3.8, 0.014, 0.5, 0.09, 8.1], "180 to 200": [5.5, 0.017, 0.8, 0.11, 10.6], "200 to 220": [6.0, 0.018, 0.9, 0.11, 9.6], "220 to 240": [6.8, 0.019, 1.1, 0.13, 15.6], "240 to 260": [7.2, 0.018, 1.1, 0.13, 10.4], "260 to 280": [5.4, 0.013, 0.6, 0.09, 12.4], "280 to 300": [1.9, 0.004, 0.1, 0.05, 6.3], "300 to 320": [0.2, 0.001, 0.0, 0.03, 1.3]}}, "run_times": ["r²SCAN+rVV10 relaxation, perturbation theory and Allen–Feldman sums in our DFT code, 4 runs (100 atoms): 3,935 to 4,309 s each on 16 vCPUs (AMD EPYC).", "r²SCAN+rVV10 relaxation, perturbation theory with a field and Allen–Feldman sums in our DFT code, 2 runs (100 atoms): 4,251 to 5,307 s each on 16 vCPUs (AMD EPYC)."]}